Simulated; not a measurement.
{"formula": "ZrO2", "space_group": "P4_2/nmc", "property": "point defect", "of": {"defect": "Re on Zr's site"}, "method": {"name": "r²SCAN supercell at one k-point, searched from several starting structures in PBEsol, relaxed in VASP, given its energies by single points in our DFT code, corrected for its size, and set against HSE06's band edges, with VASP's changes of energy in a larger supercell of 144 atoms", "program": "VASP 6.6.1 for the supercells' structures, with our DFT code for their energies, our DFT code for the band edges and the permittivity, and pydefect 0.10.1 for the correction", "known_error": "Twenty-nine levels of Ti to Cu, nearly all in tetrahedral semiconductors, were 0.2 eV from measured ones on average, but both in gaps of over 3.5 eV were 0.8 too high; formation energies were 0.5 eV off for Schottky and Frenkel pairs, nearly all in halides, and a like calculation of neutral oxygen vacancies was 0.8 eV off; those tests had no larger supercell and no 4d or 5d guest. All those tests but the oxygen vacancies' had VASP's energies for the supercells, and not our DFT code's. The cells weren't relaxed again in our DFT code, which would usually change the energies only slightly. A capture's relaxation and emission peak are more sensitive to that."}, "notes": ["Charges from +3 to −1 were calculated, in a supercell of 60 atoms whose images lie 9.6 Å apart. There, at one mean-value k-point, away from Γ, VASP relaxed 21 defect structures with PBEsol, and then, with r²SCAN, the best at each charge that the defect held. A relaxation stops, often at its first step in the second functional, once it is predicted to gain under 4 meV more in the first or 8 meV in the second, and that gain is counted. One that runs out of steps may have up to 50 meV left. The size correction (after Kumagai and Oba) uses a static permittivity of 18 to 75 by axis.", "Where Re has a partly filled d or f shell, its levels are less sure, since r²SCAN misplaces such a shell.", "Each charge's spin was chosen at a k-point that splits degenerate levels, and in PBEsol unless another came close there, so a higher one may be the true one. Only the nearest neighbours are listed, so longer bonds may be left out. HSE06 often makes so wide a gap too narrow, by a few tenths of an eV or, in the widest, by over 2 eV, so levels may lie further from one edge or both than is given, and one just inside the true gap may be missed. The edges' error also passes into the formation energies of charged states, and of those with a shallow or localised carrier.", "Spin–orbit coupling is left out, though it is strong in the 5d shell of Re, so any level or spin that involves that shell is less sure.", "The remaining notes are on the crystal's structure and ground state.", "The gap in r²SCAN is typically 20 to 30% too narrow, by our tests."], "caution": "Some of these results are doubtful; see the notes after them.", "structure": {"origin_choice": 2, "cell": {"a": 3.601, "c": 5.228}, "sites": [["Zr", "2a", 0.75, 0.25, 0.75], ["O", "4d", 0.25, 0.25, 0.0532]], "relaxed_in": "r²SCAN", "starting_structure": "a calculated one from the Materials Project"}, "values": {"host_band_gap_eV": 5.71, "stable_charges": [3, 2, 1, 0, -1], "transition_levels": [{"charges": "+3/+2", "above_valence_band_eV": 2.37, "below_conduction_band_eV": 3.34}, {"charges": "+2/+1", "above_valence_band_eV": 2.83, "below_conduction_band_eV": 2.87}, {"charges": "+1/0", "above_valence_band_eV": 4.05, "below_conduction_band_eV": 1.66}, {"charges": "0/-1", "above_valence_band_eV": 4.54, "below_conduction_band_eV": 1.17}], "formation_energy_with_fermi_level_at_valence_band_top_eV": {"+3": -6.96, "+2": -4.6, "+1": -1.76, "0": 2.29, "-1": 6.82}, "formation_energy_with_fermi_level_in_mid_gap_eV": 1.09, "growth_for_these_energies": {"favours_the_defect": "most", "chemical_potentials_from_elements_at_0_K_eV": {"Re": 0.0, "Zr": -6.21}, "in_equilibrium_with": ["solid ReO₂ from the Materials Project"]}, "unpaired_electrons": {"+3": 0, "+2": 1, "+1": 2, "0": 1, "-1": 0}}, "ground_state": {"method": "r²SCAN", "program": "our DFT code", "energy_above_hull_meV_per_atom": 27, "magnetic_order": "none"}, "notes_on_the_results": {"notes": ["Aligned by the mean electrostatic potential, HSE06's valence-band top lies 0.73 eV below r²SCAN's, and its conduction-band bottom 0.39 eV above r²SCAN's, whose gap is 4.59 eV with the supercell's settings. Unless it is said below, a deep level stays put while those edges move, so its depth changes by that edge's shift.", "The formation energies and levels are from single points in our DFT code with r²SCAN, at the same k-point, on the structures that VASP relaxed: the perfect cell's and the defect's at charges of +3, +2, +1, 0 and −1. The elements' energies are our DFT code's too, as the chemical potentials are. The structures, the spins, the orbitals that decide which states count, the changes in the larger supercell and the relaxation that follows a capture are VASP's. So are r²SCAN's own gap and band edges above.", "With r²SCAN, VASP also relaxed the states that are stable or nearly so in a larger supercell, of 144 atoms whose images lie 12.7 Å apart, and corrected them likewise. That changed their energies by +0.45 eV at +3, +0.23 eV at +2, +0.03 eV at +1, +0.01 eV at 0 and +0.06 eV at −1. The results include those changes, while the structures, the relaxation that follows a capture and any other state's energy are the first cell's. Counting from the valence-band top, the first cell alone gave (+3/+2) at 2.59 eV; (+2/+1) at 3.03 eV; (+1/0) at 4.07 eV; (0/−1) at 4.49 eV. A still larger cell might move (+3/+2), (+2/+1) and the formation energy by up to as much again, either way.", "At a charge of +3, it has 6 O at 1.80 to 2.10 Å, where Zr had 8 O at 2.07 to 2.40 Å (of which 2 O are now 2.93 Å away), and lies 0.3 Å off the site. At a charge of +2, with one unpaired electron and 81% of the atoms' spin on one Re, it has 6 O at 1.82 to 2.21 Å, where Zr had 8 O at 2.07 to 2.40 Å (of which 2 O are now 2.86 Å away). At a charge of +1, with two unpaired electrons and 83% of the atoms' spin on one Re, it has 8 O at 1.94 to 2.43 Å, where Zr had 8 O at 2.07 to 2.40 Å. At a charge of 0, with one unpaired electron and 86% of the atoms' spin on one Re, it has 8 O at 1.99 to 2.45 Å, where Zr had 8 O at 2.07 to 2.40 Å. At a charge of −1, it has 8 O at 2.09 to 2.42 Å, where Zr had 8 O at 2.07 to 2.40 Å.", "No figures are given for its capture of an electron at a charge of +2, since the larger supercell changed the energies of the two charges very unequally, but the atoms' relaxation between them was calculated only in the smaller one.", "O₂ is taken as no richer than at 1000 K and 1 bar, and all else is at 0 K. With the Fermi level less than 2.32 eV above the valence-band top its energy is below zero, so it would form until it had pushed the Fermi level back.", "This defect has settled charges or levels only in r²SCAN, so no other functional confirms them.", "The remaining notes are on the crystal's structure and ground state.", "The crystal lies 27 meV per atom above another structure of this formula, a measured one (COD 2300296) in space group P2_1/c."]}, "run_times": {"this_property": ["Our DFT code, r²SCAN single point, 7 runs: from 6 s (6 atoms, 150 k-points) to 79 s (60 atoms, 1 k-point, spin-polarised, charged cell) on 4 vCPUs (Intel Xeon), summing to 4.3 min.", "Our DFT code, HSE06 single point with band energies (6 atoms, 72 k-points, bands at 4 k-points): 11 s on 16 vCPUs (AMD EPYC).", "Our DFT code, r²SCAN single point with band energies (6 atoms, 256 k-points, bands at 4 k-points): 9 s on 4 vCPUs (Intel Xeon).", "Our DFT code, r²SCAN DFPT Γ-point phonons, permittivity and Born charges with their ground state (6 atoms, 150 k-points, further k-points of its own for the field's response): 19 s on 4 vCPUs (AMD EPYC).", "pydefect, finite-size charge corrections, 29 runs: 2 to 3 s each on 4 vCPUs (Intel Xeon), summing to 60 s.", "Its runs, timed or not, include those on the perfect crystal, and any on an element, but not those behind its hull of competing phases."]}}